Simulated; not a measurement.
{"formula": "CaV2O6", "space_group": "C2/m", "property": "the gap in a hybrid made for molecules, with unscreened exchange at long range", "method": {"name": "a long-range corrected hybrid, starting from the crystal as relaxed in r²SCAN", "program": "dft", "settings": {"hybrid": "LC-wPBE"}, "run_in": "LC-ωPBE", "as_run": ["The DFT code calculated the crystal as relaxed in r²SCAN, with no atom moved, in LC-ωPBE, which has no exact exchange at short range and 100% at long range, on PBE."], "in_general": "CAM-B3LYP (Yanai et al., 2004) and LC-ωPBE (Vydrov and Scuseria, 2006) lack a crystal's screening. Spin–orbit coupling and zero-point motion are left out. Allowing for those, in our tests CAM-B3LYP's gaps were 1 to 3 eV too wide in semiconductors and main-group oxides, and LC-ωPBE's 4 to 5, reaching 5 and 7 with partly filled d shells. CAM-B3LYP was within about 1 eV in alkali halides and alkaline-earth fluorides. The DFT code gives the levels and the moments. Our own scripts find the band edges, taking levels between the k-mesh's points from a like hybrid of shorter range."}, "notes": ["The DFT code calculated the crystal as relaxed in r²SCAN, with no atom moved, in LC-ωPBE, which has no exact exchange at short range and 100% at long range, on PBE."], "values": {"band_gap_by_LC-ωPBE_in_eV": 10.15}, "structure": {"cell": {"a": 10.114, "b": 3.636, "c": 7.131, "beta": 103.5}, "sites": [["Ca", "2a", 0, 0, 0], ["V", "4i", 0.2362, 0, 0.6712], ["O", "4i", 0.0902, 0, 0.7284], ["O", "4i", 0.246, 0, 0.3964], ["O", "4i", 0.3601, 0, 0.874]], "relaxed_in": "r²SCAN", "starting_structure": "a calculated one from the Materials Project"}, "notes_on_the_results": {"notes": ["Band gap (LC-ωPBE): 10.15 eV, indirect, from the zone-boundary point k = (1, 0, 0) to the zone-boundary point k = (0.5, 0.5, 0). The least direct gap is 10.21 eV, at the zone-boundary point k = (1, 0, 0). r²SCAN's own gap is 3.20 eV, and its least direct gap is 3.23 eV. Here k is in the reciprocal axes of the conventional cell."]}, "run_times": {"this_calculation": ["LC-ωPBE single point (9 atoms, 50 k-points): 38 s on 16 vCPUs (Intel Xeon).", "The DFT code, double-range-separated hybrid single point with band energies (9 atoms, 50 k-points, bands at 6 k-points): 45 s on 16 vCPUs (AMD EPYC).", "Together these used 22 vCPU-minutes."]}}